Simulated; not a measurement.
{"formula": "BaCO3", "space_group": "R3m", "property": "electronic permittivity and Born charges", "method": {"name": "HSE06 perturbation theory, with the ions held, on the structure from r²SCAN", "program": "dft", "known_error": "In our tests of HSE06 on 19 crystals without moments, the electronic permittivity was typically 2% from the measured one, and at worst 35% too low."}, "notes": ["The indices and the reflectance, at normal incidence, hold well below the gap and above the vibrations, and the polarisability is by Clausius and Mossotti's relation. A single permittivity is a mean over directions, and the single index and the reflectance follow from the mean electronic permittivity. The principal indices are listed lowest first, and the birefringence is their spread.", "Tensors have x along a and y in the plane of a and b, and a Born tensor is that of the atom at its site's listed position, with a row for each direction of the field.", "The structure's stability wasn't tested in HSE06.", "The remaining notes are on the crystal's structure and ground state.", "A real form can lie above another if it is made at high pressure or temperature. DFT can also misrank two forms, as r²SCAN puts rutile above anatase, and hcp Co above bcc.", "The gap in r²SCAN is typically 20 to 30% too narrow, by our tests."], "structure": {"cell": {"a": 5.359, "c": 9.034}, "sites": [["Ba", "3a", 0, 0, 0], ["C", "3a", 0, 0, 0.4413], ["O", "9b", 0.1388, 0.8612, 0.4384]], "relaxed_in": "r²SCAN", "starting_structure": "a calculated one from the Materials Project"}, "values": {"electronic_permittivity": 2.7, "refractive_index": 1.64, "principal_refractive_indices": [1.521, 1.7, 1.7], "birefringence": 0.178, "reflectance_below_the_gap": 0.059, "electronic_polarisability_Å3_per_formula_unit": 6.46, "electronic_permittivity_tensor": [[2.89, 0, 0], [0, 2.89, 0], [0, 0, 2.31]], "born_charges_e": [{"site": "Ba", "mean": 2.69, "tensor": [[2.81, 0, 0], [0, 2.81, 0], [0, 0, 2.44]]}, {"site": "C", "mean": 2.2, "tensor": [[3.2, 0, 0], [0, 3.2, 0], [0, 0, 0.2]]}, {"site": "O", "mean": -1.63, "tensor": [[-2.27, 0.46, -0.15], [0.46, -1.74, 0.08], [-0.1, 0.06, -0.88]]}]}, "measured": ["Measured on BaCO3 (Pnma): refractive index 1.6 (pigment).", "Measured on BaCO3 (witherite, Pnma): refractive index 1.6 (powder, pigment, direction-averaged).", "Measured on BaCO3 (aragonite type, Pnma): refractive index 1.62 (average over the principal directions).", "Measured on BaCO3 (witherite, Pnma): size of the birefringence 0.148 (at 589 nm, gamma minus alpha).", "Measured on BaCO3 (witherite, Pnma): size of the birefringence 0.148 (single crystal, at 589 nm)."], "ground_state": {"method": "r²SCAN", "program": "dft", "energy_above_hull_meV_per_atom": 21, "magnetic_order": "none"}, "notes_on_the_results": {"notes": ["The remaining notes are on the crystal's structure and ground state.", "The crystal lies 21 meV per atom above another structure of this formula, a measured one (COD 9013804) in space group Pnma."]}, "run_times": {"this_property": ["HSE06 single point (5 atoms, 50 k-points): 7 s on 16 vCPUs (AMD EPYC).", "HSE06 DFPT permittivity and Born charges with their ground state (5 atoms, 50 k-points, further k-points of its own for the field's response): 13 s on 16 vCPUs (AMD EPYC).", "Together these used 5.3 vCPU-minutes."]}}